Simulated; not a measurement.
{"material": "rutile TiO₂ with 2 Ga for Ti and 1 O vacancy in 8 formula units, in the lowest arrangement found, as a (110) film clamped to the lattice of MoO₂", "wanted": "its permittivity, soft modes and gap, as a capacitor's dielectric", "series": ["rutile TiO₂ with 2 M for Ti and 1 O vacancy in 8 formula units, in the lowest arrangement found, as a (110) film clamped to the lattice of MoO₂: M changes", "rutile TiO₂ with 2 Ga for Ti and 1 O vacancy in 8 formula units, in the lowest arrangement found, as a (110) film clamped to the lattice of an electrode: the electrode changes", "rutile TiO₂ with 2 Ga for Ti and 1 O vacancy in 8 formula units, in the lowest arrangement found, as a (hkl) film clamped to the lattice of MoO₂: the film's plane changes"], "method": "Plane-wave PAW DFT in VASP 6.6.1 (a patched build, r10 and r13), at 0 K and without spin, in a neutral periodic cell, Ti₆Ga₂O₁₅. It has a cutoff of 600 eV, mostly the GW potentials, a correction for Pulay stress, and 16 k-points, moved a quarter of a step off Γ. The learned potential PET-MAD relaxed all 16 distinct arrangements of the added and missing atoms, and the film keeps the stress-free cell's. It then searched for distortions from 33 shaken starts, and PBEsol relaxed its lowest 2 minima and went on from the lowest. The arrangements had two searches, of which the second and longer favoured symmetric ones, and replaced the first only if PBEsol put it 3 meV per formula unit lower. As the cell repeats, its added Ga atoms form endless rows of sites under 4.7 Å apart. Each functional relaxed the atoms and the lattice itself, and went on downhill wherever a vibration at Γ was unstable, alone or with a strain, whose stiffness was taken from the learned potential. So only distortions with this cell's period were tried. The film is a bulk cell with no surfaces, which can stretch and shear out of its plane. Its strain is counted from the stress-free cell's lattice in the same functional, with the shear that its dopants' order gives it, and is positive in tension. The electrode gives only its lattice, which is relaxed in that functional without spin, in a cell that lets its Mo atoms pair. The misfit is between the two crystals' lattices, each averaged to its ideal phase's symmetry. Force constants are by central differences: along all 66 directions in PBEsol, and along the soft and polar ones (13 in r²SCAN+rVV10 and 12 in the LDA) in the others, with PBEsol's between the rest. Optical permittivities and Born charges are by perturbation theory, which VASP doesn't have for meta-GGAs. So each permittivity that is labelled r²SCAN+rVV10 has that functional's structure and forces, but PBEsol's optical part and Born charges on that structure. For fields of 1 MV/cm, the atoms are relaxed at fixed strain under the field's forces on their zero-field Born charges, with the symmetry that the field leaves. Gaps are on a finer mesh through Γ. A hybrid's is for the r²SCAN+rVV10 structure, as PBEsol's gap there plus the hybrid's change from it on a coarse mesh. The dielectric-dependent hybrid is PBE0 with its share of exact exchange set to 1 over PBEsol's mean optical permittivity there. In r²SCAN+rVV10 the force on an atom of Ga has a numerical ripple as it crosses the real-space grid. That was measured by sliding the whole crystal rigidly, at one k-point, and taken off the force constants, though some of it remains in the structure and in the values in a field. ", "definitions": "Permittivities are relative and at fixed strain, for one domain with classical ions at 0 K, and have no part from moving walls, hopping defects or carriers. a, b and c are the conventional axes of the ideal rutile structure, as this cell deforms them. Where it shears them, values along a, b and c are along the three perpendicular directions that lie nearest to them. A mean is a third of the trace. A numerical range is for every force constant being 0.1 eV/Å² stiffer or softer, and a permittivity is given as over a value where a direction that carries a dipole is too flat to resolve. The permittivity between two fields is the change in electric displacement over the change in field, each applied to the relaxed cell. An axis's soft mode is the lowest transverse vibration that gives at least a tenth of the ions' permittivity along it, or else the one that gives most. Where several give about a tenth, a slight change in the forces can change which that is. Even with no strain, a film's plane can split equal vibrations, and so their share. A negative frequency is an imaginary one. A polar distortion is one that allows a polarisation which the ions on their ideal sites wouldn't, and may be only a dopant's off-centring. Shifts are from the nearest ideal sites, less the anions' mean shift. Their polarisation has no part from the electrons, and includes that of the atoms that move around a dopant or vacancy, which isn't ferroelectricity. Space groups hold within 0.012 Å, and coordinations are Hoppe's effective ones. A cell's framework is the bonds of the cations on Ti's sites, up to 1.3 times each one's mean length. The cell counts as its phase while it keeps most of the ideal framework's bonds, gains few others, and keeps roughly its shape, so it may be tilted, distorted, or rebuilt around a dopant.", "known_errors": ["Against measurements, where the first method is judged by marks that were set beforehand. In these checks alone, a cell with any polar distortion counts as having a 1/ε of 0, since none of the measured crystals is ferroelectric.", "1/ε of rutile, anatase, SnO₂ and GeO₂ at room temperature, in r²SCAN+rVV10, PBEsol and the LDA: 7 values are off by a mean 27%, 31% and 21%, or with signs −23%, −31% and −19% (mark 20%). That misses.", "1/ε of rutile, titanates and BaZrO₃ under 50 K, in r²SCAN+rVV10, PBEsol and the LDA: 6 values are off by a mean 32%, 49% and 31%, or with signs −27%, −49% and −2.7% (mark 20%). That misses.", "1/ε between undoped oxides or their axes, in r²SCAN+rVV10, PBEsol and the LDA: 20 changes are off by 23%, 24% and 26% of their mean size (mark 50%); the sign is right in 20, 20 and 20 of 20 (mark 80%). That passes. Scored again afterwards, with each polar cell's own permittivity: 20 changes are off by 24%, 26% and 26% of their mean size; the sign is right in 20, 19 and 20 of 20.", "1/ε with doping or alloying, in rutile, perovskites and MgO, where Al in rutile has only a sign, in r²SCAN+rVV10, PBEsol and the LDA: 7 changes are off by 132%, 122% and 136% of their mean size (mark 50%); the sign is right in 8, 5 and 7 of 10 (mark 80%). That misses. Scored again afterwards, with each polar cell's own permittivity: 7 changes are off by 62%, 72% and 63% of their mean size; the sign is right in 8, 6 and 7 of 10.", "Anatase's soft mode under strain, with no measurement on strained rutile, in r²SCAN+rVV10, PBEsol and the LDA: 3 changes are off by 113%, 121% and 62% of their mean size (mark 50%); the sign is right in 3, 3 and 3 of 3 (mark 100%). That misses.", "SrTiO₃'s permittivity between ±1 MV/cm at room temperature, from a fit that is probably extrapolated, and which of two directions in rutile a field lowers more, in r²SCAN+rVV10, PBEsol and the LDA: 1 value is off by 39%, 54% and 17%, or with signs 39%, 54% and 17% (mark 30%); the sign is right in 1, 1 and 1 of 1 (mark 100%). That misses.", "Undoped oxides' soft modes at room temperature, in r²SCAN+rVV10, PBEsol and the LDA: 11 values are off by a mean 17%, 27% and 15%, or with signs −14%, −27% and −9% (mark 15%). That misses.", "Lattice constants from rutile to RuO₂, IrO₂ and SnO₂, in r²SCAN+rVV10, PBEsol and the LDA: 6 changes are off by 10%, 17% and 16% of their mean size (mark 20%); the sign is right in 6, 6 and 6 of 6 (mark 100%). That passes.", "Undoped oxides' lattice constants at room temperature, in r²SCAN+rVV10, PBEsol and the LDA: 12 values are off by a mean 0.2%, 0.3% and 1.2%, or with signs −0.2%, −0.3% and −1.2% (mark 0.5%). That passes.", "Undoped oxides' optical permittivity, which for the first method is PBEsol's on its structure, in r²SCAN+rVV10, PBEsol and the LDA: 7 values are off by a mean 15%, 16% and 15%, or with signs 15%, 16% and 15% (mark 10%). That misses.", "Undoped oxides' gaps, mostly optical ones, in HSE06, the dielectric-dependent hybrid, r²SCAN+rVV10, PBEsol and the LDA: 18 values are off by a mean 8%, 6%, 29%, 42% and 40%, or with signs −2.6%, 3.0%, −29%, −42% and −40% (mark 10%); 11 changes are off by 38%, 20%, 38%, 48% and 43% of their mean size (mark 50%); the sign is right in 10, 11, 10, 9 and 10 of 11 (mark 80%). That passes.", "Undoped rutile TiO₂ is much too soft here. Its permittivity in r²SCAN+rVV10 is about 270 along a and 440 along c, against a measured 90 and 167 at room temperature, and 115 and 251 at 4 K (Samara and Peercy). So it probably turns polar too readily with strain or dopants. In PBEsol even the stress-free crystal distorts, by its vibration at (½, ½, ¼), which the real one doesn't.", "A ferroelectric cell's permittivity is that of one frozen domain. So a dopant or strain that makes it more polar can lower it here, and yet raise it at room temperature, by bringing the Curie point nearer. No such permittivity has a check against measurements.", "A finer k-mesh moved a soft mode's force constant by up to 0.1 eV/Å² in rutile, anatase and SrTiO₃, which is about 3% of a permittivity of 100, and 30% of one of 1,000. Equivalent axes can differ by as much. Four cases were repeated whole on finer meshes, which moved their gaps by under 1%.", "In the first 63 repeats in Quantum ESPRESSO, with other potentials, PBEsol's 1/ε differed by a median 3%. Soft crystals differed more: KTaO₃'s permittivity was about 330 here and 2,500 there, and BaO's 109 and 75.", "A doped cell is one arrangement, and not an average over them. So the arrangement, and the cell's shape, can decide the sign of a change, and of a trend with the share.", "The learned potential slightly favours polar forms. Of the first 135 cells that were searched again from another seed, two ended lower, by 1 and 4 meV per formula unit. "], "doubts": ["Some of these results are doubtful; see the notes after them."], "static_permittivity_normal_to_the_film": {"r²SCAN+rVV10": 37.8, "PBEsol": 36.3, "LDA": 35.3}, "static_permittivity_along_a_b_c": {"r²SCAN+rVV10": [80.5, 97.4, 35.1], "PBEsol": [53.2, 50.4, 35.9], "LDA": [54.4, 54.9, 36.5]}, "mean_static_permittivity": {"r²SCAN+rVV10": 71.0, "PBEsol": 46.5, "LDA": 48.6}, "principal_static_permittivities": {"r²SCAN+rVV10": [31.0, 37.2, 145], "PBEsol": [31.2, 36.3, 72.0], "LDA": [32.3, 35.4, 78.1]}, "optical_permittivity_along_a_b_c": {"PBEsol on the r²SCAN+rVV10 structure": [5.49, 5.5, 6.53], "PBEsol": [5.46, 5.45, 6.5], "LDA": [5.59, 5.6, 6.62]}, "normal to the film": {"static_permittivity's_numerical_range": {"r²SCAN+rVV10": [36.7, 40.0], "PBEsol": [35.5, 37.3], "LDA": [34.6, 36.0]}, "permittivity_between_fields_of_±1_MV_per_cm": {"r²SCAN+rVV10": 37.4, "PBEsol": 36.7, "LDA": 35.2}, "polarisation_gained_in_each_field_uC_per_cm2": {"r²SCAN+rVV10": [3.3, 3.15], "PBEsol": [3.18, 3.15], "LDA": [3.09, 2.97]}, "energy_stored_in_each_field_J_per_cm3": {"r²SCAN+rVV10": [1.66, 1.56], "PBEsol": [1.6, 1.58], "LDA": [1.55, 1.46]}}, "soft_mode_along_a_b_c_per_cm": {"r²SCAN+rVV10": [28, 28, 333], "PBEsol": [48, 48, 319], "LDA": [44, 44, 170]}, "its_share_of_the_ions'_permittivity": {"r²SCAN+rVV10": [0.6, 0.7, 0.22], "PBEsol": [0.29, 0.37, 0.16], "LDA": [0.34, 0.39, 0.11]}, "the_cell's_lowest_and_highest_optical_vibration_per_cm": {"PBEsol": [48, 864]}, "gap_eV": {"r²SCAN+rVV10": 2.69, "PBEsol": 2.33, "LDA": 2.25, "HSE06": 3.9, "dielectric-dependent hybrid": 3.9}, "dielectric-dependent_hybrid's_share_of_exact_exchange": 0.171, "space_group": {"r²SCAN+rVV10": "P1, with a polar distortion", "PBEsol": "P1, with a polar distortion", "LDA": "P1, with a polar distortion"}, "a_b_c_A": {"r²SCAN+rVV10": [4.755, 4.766, 2.781], "PBEsol": [4.77, 4.783, 2.774], "LDA": [4.72, 4.733, 2.758]}, "angles_deg": {"r²SCAN+rVV10": [89.5, 89.5, 90.3], "PBEsol": [89.5, 89.5, 89.7], "LDA": [89.5, 89.5, 90.2]}, "volume_per_formula_unit_A3": {"r²SCAN+rVV10": 31.51, "PBEsol": 31.64, "LDA": 30.81}, "mean_polar_shift_of_Ti_along_a_b_c_A": {"r²SCAN+rVV10": [0.01, 0.056, -0.056], "PBEsol": [0.012, 0.05, -0.061], "LDA": [0.012, 0.051, -0.059]}, "polarisation_of_the_ions'_shifts_by_formal_charges_uC_per_cm2": {"r²SCAN+rVV10": 6.8, "PBEsol": 7.1, "LDA": 7.0}, "as_a_film": {"normal_along_a_b_c": [0.71, 0.71, -0.01], "electrode's_a_c_A": {"r²SCAN+rVV10": [4.848, 2.781], "PBEsol": [4.846, 2.773], "LDA": [4.814, 2.758]}, "strain_of_a_c_that_sets_the_plane_percent": {"r²SCAN+rVV10": [5.84, -6.49], "PBEsol": [5.48, -6.56], "LDA": [5.82, -6.38]}, "mean_stress_in_the_plane_GPa": {"r²SCAN+rVV10": -6.1, "PBEsol": -6.1, "LDA": -5.0}, "energy_over_the_stress-free_cell_meV_per_formula_unit": {"r²SCAN+rVV10": 192.6, "PBEsol": 173.6, "LDA": 184.2}}, "what_explains_them_in_r²SCAN+rVV10": {"by_element": {"Ga": {"mean_bond_A": 1.894, "shortest_bond_A": 1.798, "coordination": 4.6, "largest_shift_A": 0.38, "mean_PBEsol_born_charge_along_a_b_c_e": [3.09, 3.13, 3.85]}, "Ti": {"mean_bond_A": 1.908, "shortest_bond_A": 1.727, "coordination": 5.1, "largest_shift_A": 0.3, "mean_PBEsol_born_charge_along_a_b_c_e": [5.11, 5.11, 6.32]}, "O": {"largest_shift_A": 0.21, "mean_PBEsol_born_charge_along_a_b_c_e": [-2.45, -2.46, -3.04]}}, "framework's_bonds": {"ideal": 45, "lost": 0, "new": 0}, "cations_on_the_sites_beside_each_anion_vacancy": ["Ga Ga Ti"], "valence_edge": {"over_the_mean_potential_at_the_oxygen_cores_eV": 122.53, "elements'_shares": {"O": 0.96}}, "conduction_edge": {"over_the_mean_potential_at_the_oxygen_cores_eV": 125.22, "elements'_shares": {"Ti": 0.87, "O": 0.1}}}, "changes": {"from": "rutile TiO₂ with 2 Ga for Ti and 1 O vacancy in 8 formula units, in the lowest arrangement found, as a (110) film at 0% biaxial strain", "1000 over the static permittivity normal to the film": {"r²SCAN+rVV10": 14.5, "PBEsol": 17.3, "LDA": 15.8, "methods_agree_on_the_sign": "yes"}, "1000 over the mean static permittivity": {"r²SCAN+rVV10": 8.6, "PBEsol": 10.9, "LDA": 10.8, "methods_agree_on_the_sign": "yes"}, "the permittivity between fields of ±1 MV/cm normal to the film": {"r²SCAN+rVV10": -51.0, "PBEsol": -65.3, "LDA": -44.1, "methods_agree_on_the_sign": "yes"}, "the gap, in eV": {"r²SCAN+rVV10": 0.24, "PBEsol": 0.26, "LDA": 0.22, "HSE06": 0.21, "dielectric-dependent hybrid": 0.36, "methods_agree_on_the_sign": "yes"}}, "wholly_in_r²SCAN+rVV10": {"method": "The same structure and force constants, with r²SCAN+rVV10's own optical permittivity and Born charges, from finite fields on a k-mesh of their own. In tests in PBEsol, such meshes made the optical permittivity 2 to 3% too low.", "static_permittivity_along_a_b_c": [78.9, 95.0, 33.0], "optical_permittivity_along_a_b_c": [4.93, 4.92, 5.77]}, "r²SCAN+rVV10_structure": {"cell_A": [[4.74, 4.76, 0.061], [4.771, -4.771, 0.0], [-4.765, -0.005, -5.592]], "fractional_positions": {"Ga": "0.3841 0.8795 0.7217; 0.9426 0.9993 0.9980", "Ti": "0.1293 0.6612 0.2559; 0.8739 0.3535 0.7696; 0.2716 0.2728 0.4949; 0.6660 0.1161 0.2800; 0.7688 0.7283 0.5056; 0.4806 0.4930 0.9956", "O": "0.3741 0.1841 0.7477; 0.3760 0.5734 0.7513; 0.0619 0.7545 0.5078; 0.4490 0.7412 0.4794; 0.1206 0.3133 0.2415; 0.1216 0.9323 0.2473; 0.1926 0.5005 0.9989; 0.8737 0.0692 0.7520; 0.8796 0.6851 0.7580; 0.5561 0.2470 0.4914; 0.9556 0.2499 0.5082; 0.6223 0.4229 0.2465; 0.6631 0.0023 0.9977; 0.6271 0.8209 0.2488; 0.8050 0.4997 0.0020"}}, "notes_on_the_results": {"doubts": ["The dopants have one of several orientations to the film, the same at every strain. In the stress-free cell, PBEsol's permittivity is 97.8 normal to this plane, and 97.8 to 125 over the planes that are equivalent without dopants or distortions.", "Since the film keeps the shear of its dopants' order, lengths in its plane differ by up to 1.6% in r²SCAN+rVV10 from those of an unsheared film on that electrode, whose permittivity could differ by tens of percent.", "In r²SCAN+rVV10, PBEsol and the LDA the cell is polar, so its permittivity may be a frozen ferroelectric's, and far from that at room temperature."]}, "run_times": ["a search with the learned potential PET-MAD, 3 runs (12 to 23 atoms): 35 to 104 s each on 16 vCPUs (AMD EPYC, Intel Xeon).", "a search with the learned potential PET-MAD (23 atoms): 175 s on 32 vCPUs (AMD EPYC).", "PBEsol relaxation in VASP, 12 runs (12 to 23 atoms): 153 to 576 s each on 16 vCPUs (AMD EPYC, Intel Xeon).", "PBEsol forces on displaced atoms in VASP, 20 runs (23 atoms): 581 to 1,395 s each on 16 vCPUs (AMD EPYC, Intel Xeon).", "r²SCAN+rVV10 relaxation in VASP, 5 runs (12 to 23 atoms): 631 to 1,910 s each on 16 vCPUs (AMD EPYC, Intel Xeon).", "PBEsol permittivity and Born charges by perturbation theory in VASP, 4 runs (23 atoms): 776 to 1,262 s each on 16 vCPUs (AMD EPYC, Intel Xeon).", "r²SCAN+rVV10 forces on displaced atoms in VASP, 16 runs (23 atoms): 464 to 1,216 s each on 16 vCPUs (AMD EPYC, Intel Xeon).", "r²SCAN+rVV10 forces on a crystal that slides across the grid in VASP, 5 runs (23 atoms): 238 to 1,214 s each on 16 vCPUs (AMD EPYC, Intel Xeon).", "r²SCAN+rVV10 relaxation under constant forces in VASP, 6 runs (23 atoms): 1,114 to 1,946 s each on 16 vCPUs (AMD EPYC).", "PBEsol relaxation under constant forces in VASP, 4 runs (23 atoms): 284 to 706 s each on 16 vCPUs (AMD EPYC).", "LDA relaxation in VASP, 3 runs (12 to 23 atoms): 360 to 571 s each on 16 vCPUs (AMD EPYC, Intel Xeon).", "LDA forces on displaced atoms in VASP, 5 runs (23 atoms): 199 to 1,053 s each on 16 vCPUs (AMD EPYC, Intel Xeon).", "LDA permittivity and Born charges by perturbation theory in VASP, 2 runs (23 atoms): 772 to 860 s each on 16 vCPUs (AMD EPYC).", "LDA relaxation under constant forces in VASP, 4 runs (23 atoms): 263 to 398 s each on 16 vCPUs (AMD EPYC).", "r²SCAN+rVV10 levels on a fine mesh in VASP (23 atoms): 766 s on 16 vCPUs (AMD EPYC).", "PBEsol levels on a fine mesh in VASP, 3 runs (23 atoms): 160 to 361 s each on 16 vCPUs (AMD EPYC, Intel Xeon).", "LDA levels on a fine mesh in VASP (23 atoms): 221 s on 16 vCPUs (AMD EPYC).", "HSE06 single point in VASP, 2 runs (23 atoms): 617 to 654 s each on 32 vCPUs (AMD EPYC).", "dielectric-dependent hybrid single point in VASP (23 atoms): 583 s on 32 vCPUs (AMD EPYC).", "r²SCAN+rVV10 permittivity and Born charges in finite fields in VASP (23 atoms): 1,551 s on 32 vCPUs (AMD EPYC)."]}